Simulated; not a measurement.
{"formula": "Rb2RuBr2F4", "space_group": "P-1", "property": "effective masses", "method": {"name": "r²SCAN without spin–orbit coupling or phonons, as the bare bands' conductivity masses, averaged over each edge's carriers at 300 K", "program": "The DFT code and BoltzTraP2 26.3.1"}, "notes": ["A carrier's mass is the harmonic mean over directions.", "The distance to the next band is the least at one k-point, among the states within 0.1 eV of the edge.", "The moments are held in their order, which a real crystal may have lost at 300 K. Another order, even of nearly the same energy, can halve or double a heavy mass.", "Values are capped at 50 mₑ. A heavier mass is only rough, and the interpolation's noise can make it far too light.", "The magnetic cell is 4 times as large as the crystal's primitive cell. That folds the bands, so the next band can be the same one, brought from another wavevector.", "The remaining notes are on the crystal's structure and ground state.", "r²SCAN can choose the wrong magnetic order, or give one to a crystal that really has none."], "caution": "Some of these results are doubtful; see the notes after them.", "structure": {"cell": {"a": 6.18, "b": 6.695, "c": 6.753, "alpha": 115.5, "beta": 95.33, "gamma": 116.01}, "sites": [["Rb", "2i", 0.2644, 0.5495, 0.8103], ["Ru", "1a", 0, 0, 0], ["Br", "2i", 0.2717, 0.0512, 0.3365], ["F", "2i", 0.1979, 0.3781, 0.1328], ["F", "2i", 0.2348, 0.9765, 0.8424]], "relaxed_in": "r²SCAN", "starting_structure": "a calculated one from the Alexandria database"}, "values": {"electron_mass_mₑ": "over 50", "electron_masses_by_direction_mₑ": {"at 13° from a": "over 50", "at 8° from c": "over 50", "at 4° from the normal to the ac plane": "over 50"}, "electron_density_of_states_mass_mₑ": 18, "effective_density_of_conduction_states_at_300_K_per_cm3": 1.9e+21, "distance_to_the_next_conduction_band_of_its_spin_eV": 0.01, "hole_mass_mₑ": 9.2, "hole_masses_by_direction_mₑ": {"along [111]": 3.1, "at 6° from [1−10]": "over 50", "at 12° from [11−1]": "over 50"}, "hole_density_of_states_mass_mₑ": 8.7, "effective_density_of_valence_states_at_300_K_per_cm3": 6.4e+20, "distance_to_the_next_valence_band_of_its_spin_eV": 0.01}, "ground_state": {"method": "r²SCAN", "program": "dft", "energy_above_hull_meV_per_atom": 29, "magnetic_order": "antiferromagnetic"}, "notes_on_the_results": {"notes": ["Electrons: 56 mₑ at 13° from a, 160 at 8° from c and 1100 at 4° from the normal to the ac plane, with a harmonic mean of 120. Their density-of-states mass, with all bands and valleys, is 18.2 mₑ. At the edge's own wavevector, the next band of its spin lies 0.04 eV higher. Among the states within 0.1 eV of the edge, that vertical distance falls to about 0.01 eV.", "Holes: 3.13 mₑ along [111], 140 at 6° from [1−10] and 2300 at 12° from [11−1], with a harmonic mean of 9.17. Their density-of-states mass, with all bands and valleys, is 8.69 mₑ. At the edge's own wavevector, the next band of its spin lies 0.04 eV lower. Among the states within 0.1 eV of the edge, that vertical distance falls to about 0.01 eV.", "The gap of these bands, 0.63 eV, is well under HSE06's, 2.13, so their edges may be other states than the real ones, or have other shapes.", "The remaining notes are on the crystal's structure and ground state.", "The crystal's relaxation began in space group I4/mmm with 9 atoms in the primitive cell, and didn't keep that symmetry.", "Without a U, the gap in r²SCAN of a compound with moments on an open d shell can be several times too narrow.", "The ground state leaves out spin–orbit coupling, which is strong on Ru, and can change or remove the moments, and with them the order and any gap."], "on_the_method": {"known_error": "We have no test on magnets or on bands as narrow as its electrons' and holes', whose masses depend strongly on the functional, and whose real carriers often hop as small polarons."}}, "run_times": {"this_property": ["r²SCAN single point with band energies, 5 runs (36 atoms, 54 k-points, spin-polarised): from 50 s (bands at 1 k-point) to 7.4 min (bands at 320 k-points) on 16 vCPUs (Intel Xeon), summing to 19 min.", "BoltzTraP2, band interpolation and Boltzmann transport (36 atoms, 12 bands, 105 irreducible k-points): 3 s on 4 vCPUs (AMD EPYC).", "Together these used 5.0 vCPU-hours."]}}